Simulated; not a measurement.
{"formula": "SrIrIn3Ga", "space_group": "Pmma", "property": "Mössbauer parameters", "of": {"nucleus": "193Ir"}, "method": {"name": "r²SCAN", "program": "dft", "known_error": "These runs use's own PAW data, which differ from the ground state's."}, "notes": ["Spin–orbit coupling is left out, which can move the gradients at and beside Ir and In. In our tests it moved some heavy elements' by next to nothing, and Bi's in Bi₂Se₃ by over half.", "Where the asymmetry is near 1, the signs and Vzz's axis say little."], "values": {"sites": {"Ir": {"isomer_shift_mm_per_s": -0.35, "quadrupole_splitting_mm_per_s": -0.51, "Vzz_1e21_V_per_m2": -2.99, "asymmetry": 0.81, "Vzz_axis": "along c"}}}, "structure": {"cell": {"a": 8.784, "b": 4.205, "c": 7.524}, "sites": [["Sr", "2e", 0.25, 0, 0.3754], ["Ir", "2e", 0.25, 0, 0.8181], ["In", "2a", 0, 0, 0], ["In", "4j", 0.0674, 0.5, 0.6874], ["Ga", "2f", 0.25, 0.5, 0.0371]], "relaxed_in": "r²SCAN", "starting_structure": "a calculated one from the Open Quantum Materials Database"}, "ground_state": {"method": "r²SCAN", "program": "dft", "energy_above_hull_meV_per_atom": 67, "magnetic_order": "none"}, "notes_on_the_results": {"notes": ["The parameters are for atoms at rest. Velocities are for the γ ray of 73 keV. The splitting has the sign of eQVzz, for the ground level's tabulated quadrupole moment Q of +751 mb (Stone, IAEA, INDC(NDS)-0833, 2021).", "At Ir, a coarser mesh of k-points changes the quadrupole splitting by 0.05 mm/s.", "By Löwdin's projections in the DFT code, Ir's d orbitals hold 8.18 electrons, and dxy + dx²−y² − (dxz + dyz)/2 − dz² is −0.07, with z along the axis of Vzz. These counts move charge from anions to cations, so they compare only between sites with like neighbours, and to about 0.03 electron. A positive imbalance makes Vzz more positive, but uneven p orbitals, which aren't counted, often outweigh it.", "The isomer shift is against Ir metal, from the density at the nucleus by a straight line that is fitted to the measured shifts of 7 sites. So few sites make the known error itself unsure, and five of them are complex ions, which we calculated in salts of our own choice.", "The remaining notes are on the crystal's structure and ground state.", "The crystal lies 67 meV per atom above another structure of this formula, one from OQMD in space group Pmma too but with its atoms arranged differently."]}, "run_times": {"this_property": ["r²SCAN single point with electric field gradients (12 atoms, 660 k-points): 2.0 min on 4 vCPUs (Intel Xeon).", "r²SCAN single point with electric field gradients on a coarser k-mesh as a check (12 atoms, 320 k-points): 26 s on 4 vCPUs (Intel Xeon).", "r²SCAN single point (12 atoms, 320 k-points): 26 s on 16 vCPUs (Intel Xeon).", "Together these used 17 vCPU-minutes."]}}